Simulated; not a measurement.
{"formula": "Ba2NiRhO6", "space_group": "Fm-3m", "property": "surface energy and band edges", "of": {"face": "(1 1 1)", "terminations": ["BaO3, with Rh at 1.13 Å beneath it as cut", "Ni, with BaO3 at 1.19 Å beneath it as cut"]}, "method": {"name": "r²SCAN+U (U = 2.4 eV on Ni) on a slab", "program": "dft"}, "notes": ["The slab's two sides differ, so its energy and stress are their means, and any pair of numbers is in the order of the terminations.", "With a U, the d or f electrons at a face may have several states, and no other was sought.", "The slab is bare and stoichiometric. A learned potential (PET-OMat) chose its cut.", "The remaining notes are on the crystal's structure and ground state.", "r²SCAN+U can choose the wrong magnetic order, or give one to a crystal that really has none."], "caution": "Some of these results are doubtful; see the notes after them.", "values": {"mean_surface_energy_J_per_m2": null, "ionisation_energy_eV": null, "electron_affinity_eV": null}, "structure": {"cell": {"a": 8.026}, "sites": [["Ba", "8c", 0.25, 0.25, 0.25], ["Ni", "4a", 0, 0, 0], ["Rh", "4b", 0.5, 0.5, 0.5], ["O", "24e", 0.2581, 0, 0]], "relaxed_in": "r²SCAN+U (U = 2.4 eV on Ni)", "starting_structure": "a calculated one from the Alexandria database", "slab": {"atoms": 200, "thickness_A": 23.2, "surface_cell": {"a": 5.67, "b": 19.68, "gamma": 90.0}}}, "ground_state": {"method": "r²SCAN+U", "program": "dft", "energy_above_hull_meV_per_atom": 19, "magnetic_order": "antiferromagnetic"}, "notes_on_the_results": {"notes": ["As cut, the slab has an electric field inside, from a polar cut or from charge that passes between its sides, and it wasn't relaxed. Another termination of this face needn't have one. Such a field tilts a slab's levels, and makes its energy depend on its thickness. So its figures are unreliable, and none is given as a value.", "The cut breaks 21.5 Ba–O (2.84 Å) and 10.8 Ni–O (2.06 to 2.09 Å) bonds per nm², for the two new faces together.", "The remaining notes are on the crystal's structure and ground state.", "In its magnetic order, a distortion shifts atoms by up to 0.01 Å, which is averaged out in the structure that is given.", "The crystal has moments on Rh, which has no U, and in our tests on such compounds the gap in r²SCAN+U was typically a third of HSE06's.", "The ground state leaves out spin–orbit coupling, which is strong on Rh, and can change or remove the moments, and with them the order and any gap."], "on_the_method": {"known_error": "None applies, since it gives no value."}}, "run_times": {"this_property": ["The learned potential PET-OMat, first guess at the structure, which DFT may not use (40 atoms): 14 s on 4 vCPUs (AMD EPYC).", "The learned potential PET-OMat, screening and relaxations of candidate slabs, 4 runs: from 62 s (at most 96 atoms, 1 face) to 6.5 min (at most 200 atoms, 4 faces) on 16 vCPUs, summing to 12 min.", "r²SCAN+U single point, 2 runs (200 atoms, spin-polarised, cell with vacuum): 13 min (10 k-points) and 18 min (30 k-points) on 32 vCPUs (Intel Xeon).", "r²SCAN+U single point, 21 runs (spin-polarised): from 18 s (40 atoms, 75 k-points) to 18 min (200 atoms, 10 k-points, cell with vacuum) on 16 vCPUs, summing to 57 min.", "r²SCAN+U relaxation in a fixed cell, 10 runs (spin-polarised, cell with vacuum): from 39 s (40 atoms, 16 k-points, 5 steps) to 11 min (200 atoms, 8 k-points, 5 steps) on 16 vCPUs, summing to 39 min.", "r²SCAN+U single point with band energies, 4 runs (spin-polarised): from 15 s (40 atoms, 36 k-points, bands at 1 k-point) to 14 min (200 atoms, 10 k-points, bands at 13 k-points, cell with vacuum) on 16 vCPUs (AMD EPYC), summing to 28 min.", "r²SCAN+U single point with band energies (40 atoms, 16 k-points, bands at 1 k-point, spin-polarised): 29 s on 4 vCPUs (AMD EPYC).", "HSE06 single point with band energies (40 atoms, 16 k-points, bands at 2 k-points, spin-polarised): 42 s on 32 vCPUs (AMD EPYC).", "HSE06 single point, 4 runs (spin-polarised, cell with vacuum): from 4.1 min (40 atoms, 16 k-points) to 14 min (120 atoms, 3 k-points) on 16 vCPUs (AMD EPYC), summing to 31 min.", "Together these used 61 vCPU-hours.", "These runs were for 5 cuts of its faces together."]}}